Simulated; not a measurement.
{"formula": "PrYCl3", "space_group": "C2/m", "property": "effective masses", "method": {"name": "r²SCAN+rVV10 without spin–orbit coupling or phonons, as the bare bands' conductivity masses, averaged over each edge's carriers at 300 K", "program": "Our DFT code and BoltzTraP2 26.3.1", "known_error": "We have no test with 4f electrons in the core, and in our tests against HSE06 with spin–orbit coupling, r²SCAN's mean masses were 8% off for the electrons of 12 semiconductors and 13% off for the holes of nine, which were mostly too light."}, "notes": ["A carrier's mass is the harmonic mean over directions.", "The distance to the next band is the least at one k-point, among the states within 0.1 eV of the edge.", "Real 4f levels, which are left out, can lie within the gap, and then take the place of a band edge.", "Coordinates of k are in the reciprocal axes of the conventional cell.", "The remaining notes are on the crystal's structure and ground state.", "Pr is calculated as trivalent, with its 4f electrons held in the core, so their moment and levels are left out. Its PAW file is pslibrary's, regenerated with an added f projector that was set by agreement with VASP."], "caution": "Some of these results are doubtful; see the notes after them.", "structure": {"cell": {"a": 15.178, "b": 3.9, "c": 10.393, "beta": 117.16}, "sites": [["Pr", "4i", 0.1395, 0, 0.2947], ["Y", "4i", 0.4092, 0, 0.0515], ["Cl", "4i", 0.0573, 0, 0.7457], ["Cl", "4i", 0.2288, 0, 0.1107], ["Cl", "4i", 0.3486, 0, 0.4859]], "relaxed_in": "r²SCAN+rVV10", "starting_structure": "a calculated one from the Alexandria database"}, "values": {"electron_mass_mₑ": 1.9, "electron_masses_by_direction_mₑ": {"along b": 1.0, "at 5° from c": 1.8, "at 5° from the normal to the bc plane": 11}, "electron_density_of_states_mass_mₑ": 4.8, "effective_density_of_conduction_states_at_300_K_per_cm3": 2.6e+20, "conduction_bottom_at": "near k = (0.65, 0.41, 0.05)", "distance_to_the_next_conduction_band_eV": 0.04, "hole_mass_mₑ": 2.2, "hole_masses_by_direction_mₑ": {"along b": 1.3, "along a": 1.8, "normal to the ab plane": 43}, "hole_density_of_states_mass_mₑ": 5.2, "effective_density_of_valence_states_at_300_K_per_cm3": 3e+20, "valence_top_at": "near k = (0.03, 0.3, −0.42)", "distance_to_the_next_valence_band_eV": 0.15}, "ground_state": {"method": "r²SCAN+rVV10", "program": "our DFT code", "energy_above_hull_meV_per_atom": 4, "magnetic_order_without_4f_moments": "none"}, "notes_on_the_results": {"notes": ["HSE06 puts the conduction bottom at zone-boundary point k = (1, 0, −0.5), so the electrons' masses may differ from these.", "HSE06 puts the valence top near k = (0, 0.22, 0), so the holes' masses may differ from these.", "The remaining notes are on the crystal's structure and ground state.", "At its size, the gap in r²SCAN+rVV10 is typically 20 to 40% too narrow, by our tests, and can be under half the real one."]}, "run_times": {"this_property": ["Our DFT code, r²SCAN+rVV10 single point with band energies, 5 runs (10 atoms, 96 k-points): from 10 s (bands at 64 k-points) to 21 s (bands at 320 k-points) on 16 vCPUs (Intel Xeon), summing to 77 s.", "Our DFT code, r²SCAN+rVV10 single point with band energies (10 atoms, 96 k-points, bands at 2 k-points): 14 s on 4 vCPUs (Intel Xeon).", "BoltzTraP2, band interpolation and Boltzmann transport (10 atoms, 4 bands, 585 irreducible k-points): 8 s on 4 vCPUs (AMD EPYC).", "Together these used 22 vCPU-minutes."]}}